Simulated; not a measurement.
{"formula": "K2Ge(IO3)6", "space_group": "R-3", "property": "point defect", "of": {"defect": "Co on Ge's site"}, "method": {"name": "r²SCAN supercell at one k-point, searched from several starting structures in PBEsol, corrected for its size, and set against HSE06's band edges", "program": "VASP 6.6.1, with our DFT code for the band edges and the permittivity, and pydefect 0.10.1 for the correction", "known_error": "Twenty-nine levels of Ti to Cu, nearly all in tetrahedral semiconductors, were 0.2 eV from measured ones on average, but both in gaps of over 3.5 eV were 0.8 too high; formation energies were 0.5 eV off for Schottky and Frenkel pairs, nearly all in halides, and a like calculation of neutral oxygen vacancies was 0.8 eV off."}, "notes": ["Charges from +3 to −3 were calculated, in a supercell of 54 atoms whose images lie 10.0 Å apart. There, at one mean-value k-point, away from Γ, VASP relaxed 34 defect structures with PBEsol, and then, with r²SCAN, the best at each charge that the defect held. A relaxation stops, often at its first step in the second functional, once it is predicted to gain under 4 meV more in the first or 8 meV in the second, and that gain is counted. One that runs out of steps may have up to 50 meV left. The size correction (after Kumagai and Oba) uses a static permittivity of 11.4 to 13.1 by axis.", "The band edges are HSE06's, by our DFT code, 4.5 eV apart. Aligned by the mean electrostatic potential, HSE06's valence-band top lies 0.61 eV below r²SCAN's, and its conduction-band bottom 0.28 eV above r²SCAN's, whose gap is 3.64 eV with the supercell's settings. These values leave out spin–orbit coupling, which narrows the ground state's gap by 0.05 eV. Unless it is said below, a deep level stays put while those edges move, so its depth changes by that edge's shift.", "Only the nearest neighbours are listed, so longer bonds may be left out.", "The remaining notes are on the crystal's structure and ground state.", "The gap in r²SCAN is typically 20 to 30% too narrow, by our tests."], "caution": "Some of these results are doubtful; see the notes after them.", "values": {"stable_charges": null, "transition_levels": null, "formation_energy_with_fermi_level_at_valence_band_top_eV": null, "formation_energy_with_fermi_level_in_mid_gap_eV": null}, "structure": {"cell": {"a": 11.167, "c": 11.394}, "sites": [["K", "6c", 0, 0, 0.3244], ["Ge", "3a", 0, 0, 0], ["I", "18f", 0.0208, 0.4104, 0.7742], ["O", "18f", 0.0532, 0.5716, 0.3611], ["O", "18f", 0.0641, 0.5362, 0.1205], ["O", "18f", 0.0794, 0.1556, 0.1013]], "relaxed_in": "r²SCAN", "starting_structure": "a measured one from the Crystallography Open Database"}, "ground_state": {"method": "r²SCAN", "program": "our DFT code", "energy_above_hull_meV_per_atom": 0, "magnetic_order": "none"}, "notes_on_the_results": {"notes": ["The defect's levels aren't settled, since at a charge of −3 the whole cell rearranged. Started from the same rearrangement, the perfect supercell gains nothing that matters in PBEsol, so the rearrangement is the defect's own, and reaches too far for this cell.", "The study goes on without counting those runs of the defect, so none of the numbers below is settled. As the Fermi level rises through the gap, the defect's charge goes from +3 to +1, then 0, then −1, then −2, then −3. (+3/+1) lies 0.44 eV above the valence-band top and 4.09 eV below the conduction-band bottom. It takes more than one electron at once (negative U), and there the charge +2 lies 0.65 eV higher. (+1/0) lies 0.64 eV above the valence-band top and 3.89 eV below the conduction-band bottom. (0/−1) lies 1.41 eV above the valence-band top and 3.12 eV below the conduction-band bottom. (−1/−2) lies 2.92 eV above the valence-band top and 1.60 eV below the conduction-band bottom. (−2/−3) lies 4.36 eV above the valence-band top and 0.17 eV below the conduction-band bottom.", "At a charge of −1, it has 6 O at 1.91 Å, where Ge had 6 O at 1.90 Å. At a charge of −2, with three unpaired electrons and 91% of the atoms' spin on one Co, it has 6 O at 2.06 Å, where Ge had 6 O at 1.90 Å. At a charge of 0, with one unpaired electron and 86% of the atoms' spin on one Co, it has 6 O at 1.87 Å, where Ge had 6 O at 1.90 Å. At a charge of +1, with two unpaired electrons and 68% of the atoms' spin on one Co, it has 6 O at 1.84 to 1.87 Å, where Ge had 6 O at 1.90 Å. At a charge of −3, with four unpaired electrons and 71% of the atoms' spin on one Co, it has 6 O at 2.05 Å, where Ge had 6 O at 1.90 Å.", "Formation energy, not settled: −0.21 eV with the Fermi level in mid-gap (−0.88 eV at the valence-band top and −4.26 eV at the conduction-band bottom), with chemical potentials, counted from the elements at 0 K, of −3.44 eV for Co and −5.45 eV for Ge, in equilibrium with solid GeO₂ from the Materials Project, solid KCo₄O₈ (structure by analogy) and solid KIO₃ from the Materials Project. By these energies the crystal can't form from I₂ and O₂ at 1000 K and 1 bar (−1.06 eV for I and −1.10 eV for O), so the growth that needs the least of those gases is taken, whether or not it is the best. Where the energy is below zero, the defect would form until it had moved the Fermi level.", "At a charge of 0 the defect can capture an electron from the conduction-band bottom, which frees 3.12 eV. Its luminescence isn't settled, since its levels aren't, so these numbers are only for information. The atoms then move, by 1.4 amu^½ Å in mass-weighted distance, and give 0.61 eV to phonons, so the emission peaks at 2.50 eV. Of that relaxation, 0.35 eV is the correction for the cell's size, mostly for the ions' polarisation beyond it. The motion and its forces are only those within the cell. By the forces that set off that motion, the phonons' mean energy is 74 meV, and so the Huang–Rhys factor is 8.3. That makes the band 0.50 eV wide at half its height in the cold, and 0.53 eV at 300 K. The two states' parabolas cross 2.5 eV up, which is the classical barrier to capture without light. Any error in HSE06's gap passes into these energies.", "At a charge of −3 at least one starting structure didn't settle, or rearranged the whole cell, and is left out. Where Co has a partly filled d or f shell, its levels are less sure, since r²SCAN misplaces such a shell. That near the conduction-band bottom, and at so high a charge, (−2/−3) may not lie in the gap at all, given the error of the correction for the cell's size.", "These further numbers aren't settled. Another state at a charge of −3 isn't counted, since the whole cell rearranged. If it is counted, then by r²SCAN's own states, at +3, +2, +1, 0, −1, −2 and −3, (−2/−3) lies 0.32 eV below the conduction-band bottom."]}, "run_times": {"this_property": ["Our DFT code, HSE06 single point with band energies (27 atoms, 3×3×3 k-mesh, bands at 2 k-points): 2.0 min on 16 vCPUs (Intel Xeon).", "Our DFT code, r²SCAN single point with band energies (27 atoms, 54 k-points, bands at 4 k-points): 11 s on 16 vCPUs (Intel Xeon).", "Our DFT code, r²SCAN DFPT Γ-point phonons, permittivity and Born charges with their ground state (27 atoms, 3×3×3 k-mesh, further k-points of its own for the field's response): 81 s on 16 vCPUs (Intel Xeon).", "pydefect, finite-size charge corrections, 42 runs: 1 to 3 s each on 4 vCPUs, summing to 89 s.", "Its runs, timed or not, include those on the perfect crystal, and any on an element, but not those behind its hull of competing phases."]}}